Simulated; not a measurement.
{"formula": "Rb2BaHg2S4", "space_group": "C2/m", "property": "refractive index and optical absorption", "method": {"name": "r²SCAN+rVV10 by independent particles, moved to HSE06's gap, without excitons, local fields, phonons or spin–orbit coupling", "program": "dft", "known_error": "In our tests on 54 crystals with direct gaps over 1.2 eV, it missed the refractive index measured below the gap by 3% on average, while Abbe numbers were about a quarter too high, and absorption near the edge was often only half the measured."}, "notes": ["If p, d or f levels of Hg form a band edge, spin–orbit coupling mixes them, which can brighten a weak or forbidden transition, though not one that parity forbids, and can shrink the spread between polarisations.", "The onsets share the error of HSE06's gap. In our tests on 150 semiconductors to which it gave 1 to 4 eV, HSE06 missed the measured gap by 0.3 eV on average, and was up to about 1 eV too narrow in ionic ones.", "The remaining notes are on the crystal's structure and ground state.", "The gap in r²SCAN+rVV10 is typically 20 to 30% too narrow, by our tests."], "caution": "Some of these results are doubtful; see the notes after them.", "structure": {"cell": {"a": 16.564, "b": 4.312, "c": 8.017, "beta": 110.87}, "sites": [["Rb", "4i", 0.1262, 0, 0.5527], ["Ba", "2a", 0, 0, 0], ["Hg", "4i", 0.3322, 0, 0.0173], ["S", "4i", 0.2113, 0, 0.1845], ["S", "4i", 0.4757, 0, 0.2573]], "relaxed_in": "r²SCAN+rVV10", "starting_structure": "a calculated one from the Alexandria database"}, "values": {"refractive_index_at_long_wavelengths": 2.25, "electronic_permittivity": 5.08, "refractive_index_at_589_nm": 2.54, "refractive_index_at_589_nm_by_polarisation": {"at 19° from a": 2.38, "at 40° from c": 2.57, "along b": 2.65}, "birefringence_at_long_wavelengths": 0.131, "birefringence_at_589_nm": 0.271, "abbe_number": null, "onset_of_direct_absorption_at_1_per_μm_eV": 2.14, "onset_above_band_gap_eV": 0.05, "onset_of_direct_absorption_at_10_per_μm_eV": 3.02, "direct_absorption_at_589_nm_per_μm": 0.35, "efficiency_of_an_ideal_solar_cell_0.5_μm_thick_by_direct_absorption_percent": 19.1}, "ground_state": {"method": "r²SCAN+rVV10", "program": "dft", "energy_above_hull_meV_per_atom": 43, "magnetic_order": "none"}, "notes_on_the_results": {"notes": ["Every transition is moved up by 0.65 eV, which makes the least direct gap 2.09 eV, as in HSE06. That is also its band gap.", "The transition across r²SCAN+rVV10's least direct gap, at Γ, is weak: its Kane energy 2|p|²/m is 1.00 eV, as a mean over polarisations. The first transition at that point whose mean Kane energy is 1 eV or more lies 0.03 eV higher.", "Some polarisation reaches 1 per μm at 2.11 eV, and at 2.40 eV all of them do, a spread of 0.29 eV. The first polarisation lies at 11° from c and the last at 10° from a, 90° apart.", "Up to 9 eV, the mean ε₂, smoothed by 0.1 eV, has peaks of 4.5 at 4.5 eV, 5.4 at 5.6 eV and 5.4 at 7.7 eV.", "Light of 589 nm lies above the direct gap, so the index there is the real part of a complex one, which we haven't tested and which can change fast with the wavelength. The mean index rises by 0.1603 from 656 to 486 nm, for an Abbe number of 9.6, which doesn't count, since the crystal absorbs at or near those wavelengths.", "Sunlight (AM1.5G) offers 12.8 mA/cm² above the band gap of 2.09 eV, of which a film 500 nm thick on a mirror, with no reflection at its front, absorbs 11.6. With only the radiative loss of a perfect absorber with that gap, a film's efficiency would be 19.1%."]}, "run_times": {"this_property": ["HSE06 single point with band energies (9 atoms, 80 k-points, bands at 5 k-points): 42 s on 16 vCPUs (Intel Xeon).", "r²SCAN+rVV10 single point with independent-particle optics (9 atoms, 64 k-points, 32-point k-mesh for the optics, 99 bands, k·p interpolation between the k-points): 44 s on 4 vCPUs (Intel Xeon).", "r²SCAN+rVV10 single point with independent-particle optics (9 atoms, 64 k-points, 1 k-point for the optics, 20 empty bands): 15 s on 4 vCPUs (AMD EPYC).", "Together these used 15 vCPU-minutes."]}}